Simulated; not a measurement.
{"formula": "TlScTe2", "space_group": "R-3m", "property": "lattice thermal conductivity", "of": {"temperature_K": 300}, "method": {"name": "the phonons' Boltzmann equation with three-phonon, four-phonon and isotope scattering, and wave-like tunnelling between branches, on forces from r²SCAN+rVV10", "program": "The DFT code, phono3py 4.13 and FourPhonon 1.3, with our own scripts for the force constants", "known_error": "In our test of r²SCAN near 300 K on 44 crystals that are bonded in three dimensions, it lay typically 13% above single crystals' measured values and 50% above polycrystals', and one in ten was off by a factor of 2."}, "notes": ["The crystal is taken as perfectly ordered, and any mixing of its elements on one kind of site, as in a solid solution, would usually lower the conductivity, and greatly if their masses differ widely.", "The conductivity is a mean over directions, for the perfect lattice as it is at 0 K, whether or not that survives to this temperature.", "The force constants were fitted to the forces in 108 randomly displaced supercells, without the long-range forces of Born charges, for which the crystal's gap in r²SCAN+rVV10 is too narrow.", "The strongest bonds set the cubic forces' share, which says little of a loosely held atom.", "The carriers' medians are weighted by the heat that each mode carries, and that of the free path needn't be the product of the other two. These medians follow whichever modes still carry the heat, so more scattering can raise them.", "Branches are counted from the lowest at each wavevector.", "The phonons' mesh has 3,969 wavevectors, and a listed mode's share of the heat is that of all its equivalent wavevectors together. The modes nearest Γ also stand for the longer waves that the mesh misses, so their shares, and those of the lowest frequencies, depend on the mesh. The four-phonon rates are sampled at random, so the lifetime and share of a mode that is scattered mostly that way can be far off.", "Tunnelling between branches is in the conductivity, and is left out of the shares of the heat and of the medians.", "Wavevectors q are in the reciprocal axes of the conventional cell.", "The vibrations are calculated without spin–orbit coupling, which can shift them with such heavy atoms.", "The remaining notes are on the crystal's structure and ground state.", "With spin–orbit coupling a gap in r²SCAN+rVV10 is usually too narrow, so it needn't be nearer the real one than the gap without."], "caution": "The crystal's structure or ground state is in some doubt; see the notes after the results.", "values": {"conductivity_W_per_m_K": 1.4, "conductivity_by_axis_W_per_m_K": {"a": 1.5, "b": 1.5, "c": 1.3}, "isotopically_pure_conductivity_W_per_m_K": 1.4, "conductivity_in_100_nm_grains_W_per_m_K": 0.99, "conductivity_by_axis_within_one_100_nm_grain_W_per_m_K": {"a": 1.1, "b": 1.1, "c": 0.67}, "frequency_below_which_heat_is_carried_in_100_nm_grains_cm-1": {"50%": 38, "90%": 188}, "percent_of_heat_by_the_lowest_three_branches_in_100_nm_grains": 56, "lattice_thermal_diffusivity_mm2_per_s": 1.1, "isochoric_heat_capacity_MJ_per_m3_K": 1.3, "heat_carriers": {"median_free_path_nm": 16, "median_speed_km_per_s": 1.7, "median_lifetime_ps": 9.4, "percent_of_heat_capacity_that_carries_half_the_heat": 1.1}, "frequency_below_which_heat_is_carried_cm-1": {"50%": 27, "90%": 180}, "percent_of_heat_by_frequency_cm-1": {"0 to 20": 39, "20 to 40": 27, "40 to 60": 5, "60 to 80": 9, "80 to 100": 5, "100 to 120": 1, "120 to 140": 0, "140 to 160": 0, "160 to 180": 3, "180 to 200": 5, "over 200": 5}, "percent_of_heat_by_branch": {"1": 28, "2": 23, "3": 18, "4": 4, "5": 7, "6": 5, "7 to 12": 16}, "modes_that_carry_the_most_heat": [{"branch": 2, "at": "q = (1/21, 0, 1/3)", "equivalent_wavevectors": 6, "frequency_cm-1": 11, "speed_km_per_s": 2.0, "lifetime_ps": 200, "percent_of_heat": 4.9}, {"branch": 3, "at": "q = (0, 0, 1/3)", "equivalent_wavevectors": 2, "frequency_cm-1": 15, "speed_km_per_s": 3.2, "lifetime_ps": 180, "percent_of_heat": 4.7}, {"branch": 3, "at": "q = (1/21, 0, 0)", "equivalent_wavevectors": 6, "frequency_cm-1": 14, "speed_km_per_s": 3.4, "lifetime_ps": 56, "percent_of_heat": 4.2}, {"branch": 1, "at": "q = (0, 1/21, 1/3)", "equivalent_wavevectors": 6, "frequency_cm-1": 11, "speed_km_per_s": 1.8, "lifetime_ps": 200, "percent_of_heat": 3.8}, {"branch": 1, "at": "q = (1/21, 0, 0)", "equivalent_wavevectors": 6, "frequency_cm-1": 8, "speed_km_per_s": 2.1, "lifetime_ps": 82, "percent_of_heat": 2.5}, {"branch": 2, "at": "q = (1/21, 1/21, 1/3)", "equivalent_wavevectors": 12, "frequency_cm-1": 16, "speed_km_per_s": 2.1, "lifetime_ps": 43, "percent_of_heat": 1.9}, {"branch": 1, "at": "q = (1/21, 0, 1/3)", "equivalent_wavevectors": 6, "frequency_cm-1": 10, "speed_km_per_s": 1.5, "lifetime_ps": 120, "percent_of_heat": 1.8}, {"branch": 3, "at": "q = (0, 1/21, 1/3)", "equivalent_wavevectors": 6, "frequency_cm-1": 20, "speed_km_per_s": 3.0, "lifetime_ps": 29, "percent_of_heat": 1.6}], "heat_capacity_weighted_anharmonic_linewidth_percent_of_frequency": 3.2, "cubic_forces_at_classical_thermal_displacements_percent_of_harmonic": 23, "four_phonon_percent_of_heat_carrying_phonons_scattering": 16, "tunnelling_percent_of_conductivity": 6}, "structure": {"cell": {"a": 4.226, "c": 24.138}, "sites": [["Tl", "3a", 0, 0, 0], ["Sc", "3b", 0, 0, 0.5], ["Te", "6c", 0, 0, 0.2349]], "relaxed_in": "r²SCAN+rVV10", "starting_structure": "a calculated one from the Materials Project"}, "ground_state": {"method": "r²SCAN+rVV10", "program": "dft", "energy_above_hull_meV_per_atom": 0, "magnetic_order": "none"}, "notes_on_the_results": {"notes": ["The conductivity would be 21% higher without four-phonon scattering, and 1% lower in the relaxation-time approximation.", "Our own correction for the longest sound waves, which phono3py's mesh samples poorly, gives 11% of the conductivity.", "The grains' walls are taken to scatter every phonon. The conductivity in grains includes 0.08 W/(m K) of tunnelling, which was calculated again with the walls' scattering added to the modes' widths. The values by axis within one grain include tunnelling.", "Tunnelling isn't calculated again for the mean values without four-phonon scattering and with one isotope of each element, but is held at 0.08 W/(m K).", "By the fitted force constants, the lowest optical mode at Γ is 46 cm⁻¹, moving the atoms mostly perpendicular to c, with 59% of its kinetic energy on Tl and 34% on Te; and the lowest mode of the waves that double the cell, at q = (0, 1/2, 1), is 32 cm⁻¹, moving the atoms mostly perpendicular to c, with 87% of its kinetic energy on Tl and 11% on Te. Under 40 cm⁻¹ the fit can be off by tens of cm⁻¹, and can hide a weak instability. A mode can be low because its atoms are heavy, so these shares needn't show which atom is held most loosely.", "A separate calculation of its harmonic spectrum, by frozen waves, found no imaginary mode at its own wavevectors.", "The remaining notes are on the crystal's structure and ground state.", "In r²SCAN+rVV10, a gap as narrow as this crystal's is often half the real one, or less."]}, "run_times": {"this_property": ["Drawing of randomly displaced supercells: 1 s on 4 vCPUs (AMD EPYC).", "r²SCAN+rVV10 single point, 112 runs: from 8 s (16 atoms, 36 k-points) to 39 s (32 atoms, 60 k-points) on 16 vCPUs, summing to 30 min.", "phono3py and FourPhonon, phonon Boltzmann transport with three-phonon scattering and randomly sampled four-phonon processes, after a fit of force constants to given forces (4 atoms, 3,969 three-phonon q-points): 3.9 min on 16 vCPUs (AMD EPYC).", "Together these used 9.0 vCPU-hours."]}}